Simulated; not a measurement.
{"formula": "Mo3Rh2Pt2", "space_group": "P-1", "property": "Bader charges", "method": {"name": "r²SCAN, with Bader's analysis of the density", "program": "our DFT code", "known_error": "In our tests on over 100 crystals, our DFT code's and VASP's mean charges of an element differed by 0.01 e in the median, and by about 0.3 e at most, in perchlorates, where our DFT code's match a calculation with all the electrons."}, "notes": ["Sites are numbered by element in the order of the structure's list, and are given only where an element's atoms differ by 0.05 e or more.", "A Bader charge is not an oxidation state: in a salt it's usually smaller, and in an alloy it also counts how the atoms share the space.", "Our own script averages the atoms' charges, and gives any maximum of the density on a bond between two like atoms of a non-metal or metalloid to those atoms.", "Electrons between the atoms, as in an electride, count as an atom's unless the density has a maximum there.", "The values leave out spin–orbit coupling."], "values": {"mean_charges_e": {"Mo": 0.78, "Rh": -0.37, "Pt": -0.8}, "charges_of_unlike_sites_e": {"Mo1": 0.72, "Mo2": 0.81}, "mean_basin_volumes_Å3": {"Mo": 13.3, "Rh": 14.9, "Pt": 17.0}}, "structure": {"cell": {"a": 4.733, "b": 4.772, "c": 4.826, "alpha": 99.72, "beta": 99.98, "gamma": 98.79}, "sites": [["Mo", "1a", 0, 0, 0], ["Mo", "2i", 0.4142, 0.7136, 0.8404], ["Rh", "2i", 0.2846, 0.1405, 0.5746], ["Pt", "2i", 0.1531, 0.5723, 0.279]], "relaxed_in": "r²SCAN", "starting_structure": "a calculated one from the Alexandria database"}, "ground_state": {"method": "r²SCAN", "program": "our DFT code", "energy_above_hull_meV_per_atom": 90, "magnetic_order": "none"}, "run_times": {"this_property": ["Our DFT code, r²SCAN single point with Bader charges (7 atoms, 1,008 k-points): 25 s on 16 vCPUs (AMD EPYC)."]}}